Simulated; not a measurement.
{"formula": "Na4Sn2Si3O12", "space_group": "R-3c", "property": "orbital make-up of the electronic states", "method": {"name": "r²SCAN, with Löwdin's projections of the states", "program": "our DFT code", "known_error": "In our tests on 61 crystals, our DFT code and VASP agreed within 0.05 eV on a centre and 1 point on a share nine times in ten, but another choice of orbitals often changes a share by 10 to 60% of itself, and typically moves a centre by 0.1 eV, or by 0.3 for an early metal's d and 0.7 for a metal's p."}, "notes": ["Our DFT code projects the states on free atoms' orbitals, made orthogonal by Löwdin's method, and our own script averages over energy, so counts and shares are approximate.", "A shell's centre is the mean energy of the middle 80% of its filled states, over all its element's atoms, and its marks are the means around their 10% and 90% points. Its count includes its share of the bonds, so a formally empty shell has one too.", "What a shell has below the lowest energy that is counted, as in the 2s bands of N, O and F, is left out, so its count can be short.", "Energies are from the valence-band top, and states are counted down to −12 eV, or −17 for Sn 5s. A shell may have gaps between its marks, so its centre is a mean and needn't be a level. Weight in a distant band can pull a mark far out, and the centre too.", "The shares of the highest filled and the lowest empty state are means over any states that are degenerate with them. Those within 0.3 eV can differ, since a flatter band nearby can outweigh that state.", "These states are calculated without spin–orbit coupling, which would split Sn 5p.", "The remaining notes are on the crystal's structure and ground state.", "The gap in r²SCAN is typically 20 to 30% too narrow, by our tests."], "caution": "Some of these results are doubtful; see the notes after them.", "structure": {"cell": {"a": 9.07, "c": 21.816}, "sites": [["Na", "6b", 0, 0, 0], ["Na", "18e", 0.3686, 0, 0.25], ["Sn", "12c", 0, 0, 0.1456], ["Si", "18e", 0.7054, 0, 0.25], ["O", "36f", 0.0203, 0.1839, 0.4157], ["O", "36f", 0.024, 0.2066, 0.689]], "relaxed_in": "r²SCAN", "starting_structure": "a calculated one from the Materials Project"}, "values": {"filled_shells": {"Sn 5s": {"electrons_per_atom": 0.6, "centre_eV": -7.32, "lower_mark_eV": -8.3, "upper_mark_eV": -4.0}, "Sn 5p": {"electrons_per_atom": 0.9, "centre_eV": -4.65, "lower_mark_eV": -6.4, "upper_mark_eV": -2.2}, "Si 3p": {"electrons_per_atom": 0.9, "centre_eV": -3.81, "lower_mark_eV": -5.7, "upper_mark_eV": -2.0}, "O 2p": {"electrons_per_atom": 5.2, "centre_eV": -2.29, "lower_mark_eV": -5.6, "upper_mark_eV": -0.5}}, "shares_within_0.3_eV_of_the_valence_band_top_percent": {"O 2p": 98, "the rest": 1}, "shares_within_0.3_eV_of_the_conduction_band_bottom_percent": {"Sn 5s": 22, "O 2p": 9, "Sn 5p": 1, "the rest": 68}, "shares_of_the_highest_filled_state_percent": {"O 2p": 99, "the rest": 1}, "shares_of_the_lowest_empty_state_percent": {"Sn 5s": 21, "O 2p": 7, "Sn 5p": 1, "the rest": 71}}, "ground_state": {"method": "r²SCAN", "program": "our DFT code", "energy_above_hull_meV_per_atom": 5, "magnetic_order": "none"}, "notes_on_the_results": {"notes": ["The rest of the states lies in shells that aren't named, such as most elements' outer s, or in no orbital, as between the atoms. At the conduction-band bottom it is so large that the named shells are a poor description. Most metals' empty p shells aren't projected on, so their neighbours' counts and shares take in part of that weight."]}, "run_times": {"this_property": ["Our DFT code, r²SCAN single point with density of states (42 atoms, 4×4×4 k-mesh, 8×8×8 k-mesh for the density of states): 53 s on 16 vCPUs (AMD EPYC)."]}}